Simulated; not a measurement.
{"formula": "Ca3NiGa3", "space_group": "C2/m", "property": "orbital make-up of the electronic states", "method": {"name": "r²SCAN, with Löwdin's projections of the states", "program": "our DFT code", "known_error": "In our tests on 61 crystals, our DFT code and VASP agreed within 0.05 eV on a centre and 1 point on a share nine times in ten, but another choice of orbitals often changes a share by 10 to 60% of itself, and typically moves a centre by 0.1 eV, or by 0.3 for an early metal's d and 0.7 for a metal's p."}, "notes": ["Our DFT code projects the states on free atoms' orbitals, made orthogonal by Löwdin's method, and our own script averages over energy, so counts and shares are approximate.", "A shell's centre is the mean energy of the middle 80% of its filled states, over all its element's atoms, and its marks are the means around their 10% and 90% points. Its count includes its share of the bonds, so a formally empty shell has one too.", "Energies are from the Fermi level, and states are counted down to −12 eV, or −17 for Ga 4s and Ga 4p. A shell may have gaps between its marks, so its centre is a mean and needn't be a level. Weight in a distant band can pull a mark far out, and the centre too.", "Densities of states are of both spins, and are converged to about 5%, except beside narrow peaks and in dips. Those at the Fermi level are averaged over about 0.1 eV, so beside a steep edge they take in its tail.", "The rest of the states lies in shells that aren't named, such as most elements' outer s, or in no orbital, as between the atoms. Most metals' empty p shells aren't projected on, so their neighbours' counts and shares take in part of that weight.", "The empty d shell of Ca is projected on for the shares, and not for the counts.", "The d shell of Ca is wide enough to take in part of the neighbours' states, so its weight at the Fermi level can be too high."], "structure": {"cell": {"a": 11.136, "b": 4.157, "c": 14.742, "beta": 109.6}, "sites": [["Ca", "4i", 0.0174, 0, 0.388], ["Ca", "4i", 0.1095, 0, 0.9211], ["Ca", "4i", 0.2485, 0, 0.2363], ["Ni", "4i", 0.2697, 0, 0.6091], ["Ga", "4i", 0.3196, 0, 0.458], ["Ga", "4i", 0.3962, 0, 0.921], ["Ga", "4i", 0.4529, 0, 0.7587]], "relaxed_in": "r²SCAN", "starting_structure": "a calculated one from the Alexandria database"}, "values": {"filled_shells": {"Ni 3d": {"electrons_per_atom": 9.0, "centre_eV": -1.75, "lower_mark_eV": -2.6, "upper_mark_eV": -0.9}, "Ga 4s": {"electrons_per_atom": 1.5, "centre_eV": -6.07, "lower_mark_eV": -8.0, "upper_mark_eV": -2.6}, "Ga 4p": {"electrons_per_atom": 2.8, "centre_eV": -1.84, "lower_mark_eV": -5.0, "upper_mark_eV": -0.3}}, "states_at_the_fermi_level_per_eV_per_atom": 0.53, "mean_states_per_eV_per_atom_in_ranges_from_the_fermi_level": {"−1.5 to 0 eV": 0.7, "−0.3 to 0 eV": 0.61, "0 to 0.3 eV": 0.58, "0 to 1.5 eV": 0.56}, "shares_at_the_fermi_level_percent": {"Ga 4p": 49, "Ca 3d": 29, "Ni 3d": 12, "Ga 4s": 3, "the rest": 7}, "states_at_the_fermi_level_per_eV_per_atom_of_its_element": {"Ca 3d": 0.36, "Ni 3d": 0.45, "Ga 4s": 0.031, "Ga 4p": 0.61}}, "ground_state": {"method": "r²SCAN", "program": "our DFT code", "energy_above_hull_meV_per_atom": 36, "magnetic_order": "none"}, "notes_on_the_results": {"notes": ["Within 1.5 eV of the Fermi level the density of states, per eV and atom and averaged over about 0.1 eV, is highest (1.29) at the lower end of that range. Within 1.5 eV of the Fermi level it is lowest (0.43) at +0.90 eV."]}, "run_times": {"this_property": ["Our DFT code, r²SCAN single point with density of states, 2 runs (14 atoms, 9×9×9 k-mesh, 17×17×17 k-mesh for the density of states): 4.0 to 4.7 min each on 16 vCPUs (AMD EPYC).", "Of these, the runs added for the analysis of the shells (methods run: r²SCAN) used 65 vCPU-minutes.", "Of these, the runs added for the analysis of the Fermi level (methods run: r²SCAN) used 75 vCPU-minutes.", "A calculation may also rest on runs that weren't added for it."]}}